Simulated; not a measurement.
{"formula": "Rb2NaEuCl6", "space_group": "Fm-3m", "property": "relaxed structure and formation energy", "method": {"name": "r²SCAN+rVV10", "program": "dft"}, "notes": ["A learned potential took the relaxation's first steps, and DFT finished it. No distortion of lower symmetry was looked for, except any that an order of spins or orbitals brings, so the crystal may be unstable against one.", "The hull is built from a list of measured and predicted phases of these elements, in the same method. Most of those were relaxed by a learned potential and then loosely by DFT, which in a few left the potential's cell as it was.", "Our list of phases has no other structure of this formula, so none was compared.", "The relaxed crystal is itself among the listed phases, one from the Materials Project.", "r²SCAN puts Eu's filled 4f levels too high, which narrows the gap of a compound of divalent Eu or closes it, and its volume can be 5% too small. It also binds trivalent Eu too weakly, by about 0.6 eV for each Eu atom beyond its usual error, in our test against measurement.", "Beside the open 4f shell of trivalent Ce, Eu or Yb, the gap in r²SCAN+rVV10 usually opens at the 4f levels, and was 4 to 8 times too narrow in our tests on five oxides.", "r²SCAN+rVV10 can choose the wrong magnetic order, or give one to a crystal that really has none."], "caution": "Some of these results are doubtful; see the notes after them.", "structure": {"cell": {"a": 10.631}, "sites": [["Rb", "8c", 0.25, 0.25, 0.25], ["Na", "4a", 0, 0, 0], ["Eu", "4b", 0.5, 0.5, 0.5], ["Cl", "24e", 0.2503, 0, 0]], "relaxed_in": "r²SCAN+rVV10", "before_relaxation": {"source": "a calculated one from the Materials Project", "space_group": "Fm-3m", "cell": {"a": 10.918}, "sites": [["Rb", "8c", 0.25, 0.25, 0.25], ["Na", "4a", 0, 0, 0], ["Eu", "4b", 0.5, 0.5, 0.5], ["Cl", "24e", 0.2521, 0, 0]]}}, "values": {"formation_energy_eV_per_atom": -2.309, "energy_above_hull_meV_per_atom": 40, "cohesive_energy_eV_per_atom": 3.62, "band_gap_eV": 0.44, "gap_is_direct": false, "least_direct_gap_eV": 0.53, "density_g_per_cm3": 3.09, "volume_Å3_per_atom": 30.04, "magnetic_order": "ferromagnetic", "kind_of_order_is_decided_in_this_method": false, "net_moment_μB_per_formula_unit": 6.0, "dimensions_of_bonding": 3, "is_polar": false, "nearest_neighbours_Å": {"Eu–Cl": 2.65, "Na–Cl": 2.66, "Rb–Cl": 3.76}, "neighbours": {"Rb": "12 Cl at 3.76 Å [RbCl₁₂ cuboctahedron]", "Na": "6 Cl at 2.66 Å [NaCl₆ octahedron]", "Eu": "6 Cl at 2.65 Å [EuCl₆ octahedron]", "Cl": "1 Eu at 2.65 Å, 1 Na at 2.66 Å and 4 Rb at 3.76 Å"}, "lowest_mixture_of_other_formulas": [{"formula": "Rb2EuCl5", "space_group": "Pnma", "share_of_atoms": 0.8, "formation_energy_eV_per_atom": -2.4, "structure_is_from": "the Materials Project"}, {"formula": "NaCl", "space_group": "Fm-3m", "share_of_atoms": 0.2, "formation_energy_eV_per_atom": -2.147, "structure_is_from": "the Materials Project"}], "energy_above_that_mixture_meV_per_atom": 40}, "notes_on_the_results": {"notes": ["Through its 6 Cl, Na shares corners with 6 Eu. Through its 6 Cl, Eu shares corners with 6 Na. That count leaves out Rb.", "The formation energy is relative to bcc Rb, bcc Na, distorted bcc Eu (antiferromagnetic in r²SCAN+rVV10) and Cl₂ molecules.", "Its Eu has a moment of about 6 μB, which marks it as trivalent, or nearly so. The real trivalent ion has no moment in its ground state, since its orbital moment, which is left out here, cancels its spin. r²SCAN+rVV10 also puts its one empty majority-spin 4f level at or just above the Fermi level, which closes any real gap or makes it far too narrow.", "The magnetic order is undecided, since the lowest states are too close to rank with confidence. The spins lie 7.5 Å or more apart and hardly couple, so they would be paramagnetic at all but the lowest temperatures.", "A distortion to a lower symmetry strains the crystal by up to 1.2% and shifts atoms by up to 0.04 Å, which is averaged out in the structure that is given.", "The band gap is indirect, from Γ to L. Both edges of the gap belong to the majority spin. The least direct gap within one spin lies at L."], "on_the_method": {"known_error": "On compounds with a large volume per atom in our tests, it missed measured formation enthalpies by 0.06 eV per atom and volumes by 1.7% on average. Its competing phases and elements may have used any of our builds. Put on one zero, their energies agreed within 0.13 meV per atom in nine of ten, but about one magnetic run in fifty ended in another state."}}, "run_times": {"relaxation_and_ground_state": ["The learned potential PET-OMat, first guess at the structure, which DFT may not use (10 atoms): 7 s on 4 vCPUs (AMD EPYC).", "r²SCAN+rVV10 single point, 7 runs (10 atoms, spin-polarised): from 27 s (5×5×5 k-mesh, light settings) to 47 s (3×3×3 k-mesh) on 4 vCPUs (Intel Xeon), summing to 4.0 min.", "r²SCAN+rVV10 single point, 4 runs (spin-polarised): from 11 s (20 atoms, 64 k-points, light settings) to 44 s (20 atoms, 150 k-points) on 16 vCPUs, summing to 1.7 min.", "r²SCAN+rVV10 relaxation, 2 runs (spin-polarised): 39 s (10 atoms, 5×5×5 k-mesh, 7 steps) and 93 s (20 atoms, 64 k-points, 4 steps) on 16 vCPUs.", "r²SCAN+rVV10 single point, 3 runs (10 atoms, spin-polarised): from 14 s (4×4×4 k-mesh, light settings) to 36 s (5×5×5 k-mesh) on 4 vCPUs (Intel Xeon), summing to 65 s.", "r²SCAN+rVV10 single point, 3 runs (20 atoms, spin-polarised): from 7 s to 14 s (both of those: 32 k-points, light settings) on 16 vCPUs, summing to 32 s.", "r²SCAN+rVV10 relaxation (10 atoms, 4×4×4 k-mesh, spin-polarised, 7 steps): 14 s on 16 vCPUs (Intel Xeon).", "r²SCAN+rVV10 single point with band energies, 3 runs (10 atoms, 5×5×5 k-mesh, spin-polarised): from 6 s (bands at 14 k-points) to 14 s (bands at 61 k-points) on 16 vCPUs (Intel Xeon), summing to 32 s.", "Together these used 1.7 vCPU-hours."]}}